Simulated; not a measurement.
{"formula": "TiNiB4", "space_group": "P6/mmm", "property": "relaxed structure and formation energy", "method": {"name": "r²SCAN", "program": "dft", "known_error": "On alloys and other crystals with few anions or none in our tests, it missed measured formation enthalpies by 0.05 eV per atom and volumes by 1.5% on average. Its competing phases and elements may have used any of our builds. Put on one zero, their energies agreed within 0.13 meV per atom in nine of ten, but about one magnetic run in fifty ended in another state."}, "notes": ["A learned potential took the relaxation's first steps, and DFT finished it. No distortion of lower symmetry was looked for, except any that an order of spins or orbitals brings, so the crystal may be unstable against one.", "The hull is built from a list of measured and predicted phases of these elements, in the same method. Most of those were relaxed by a learned potential and then loosely by DFT, which in a few left the potential's cell as it was.", "In our tests the cohesive energies of 22 transition metals missed by 0.4 eV per atom on average, and a compound carries its elements' errors in proportion.", "The states at the Fermi level are averaged over about 0.1 eV.", "Our list of phases has no other structure of this formula, so none was compared."], "values": {"formation_energy_eV_per_atom": -0.533, "energy_above_hull_meV_per_atom": 107, "cohesive_energy_eV_per_atom": 6.22, "band_gap_eV": 0.0, "states_at_fermi_level_per_eV_per_atom": 0.05, "unenhanced_sommerfeld_coefficient_mJ_per_K2_per_mol_of_atoms": 0.12, "density_g_per_cm3": 5.22, "volume_Å3_per_atom": 7.94, "magnetic_order": "none", "dimensions_of_bonding": 3, "is_polar": false, "nearest_neighbours_Å": {"B–B": 1.75, "Ni–B": 2.27, "Ti–B": 2.34}, "neighbours": {"Ti": "12 B at 2.34 Å, 2 Ni at 2.98 Å and 6 Ti at 3.04 Å", "Ni": "12 B at 2.27 Å and 2 Ti at 2.98 Å", "B": "3 B at 1.75 Å, 3 Ni at 2.27 Å and 3 Ti at 2.34 Å"}, "shortest_distances_of_other_pairs_Å": {"Ni–Ni": 3.04}, "lowest_mixture_of_other_formulas": [{"formula": "TiB2", "space_group": "P6/mmm", "share_of_atoms": 0.5, "formation_energy_eV_per_atom": -1.115, "structure_is_from": "the Materials Project"}, {"formula": "Ni4B3", "space_group": "Pnma", "share_of_atoms": 0.292, "formation_energy_eV_per_atom": -0.283, "structure_is_from": "the Materials Project"}, {"formula": "B", "share_of_atoms": 0.208}], "energy_above_that_mixture_meV_per_atom": 107}, "structure": {"cell": {"a": 3.039, "c": 5.961}, "sites": [["Ti", "1a", 0, 0, 0], ["Ni", "1b", 0, 0, 0.5], ["B", "4h", "1/3", "2/3", 0.2596]], "relaxed_in": "r²SCAN", "before_relaxation": {"source": "a calculated one from the Open Quantum Materials Database", "space_group": "P6/mmm", "cell": {"a": 3.047, "c": 5.98}, "sites": [["Ti", "1a", 0, 0, 0], ["Ni", "1b", 0, 0, 0.5], ["B", "4h", "1/3", "2/3", 0.2587]]}}, "notes_on_the_results": {"notes": ["The formation energy is relative to ω-Ti (lower in r²SCAN than its usual form), ferromagnetic fcc Ni and α-rhombohedral B.", "No lower state came from starting with parallel spins.", "It has no gap, as the valence and conduction bands overlap, by at least 0.60 eV."]}, "run_times": {"relaxation_and_ground_state": ["The learned potential PET-OMat, first guess at the structure, which DFT may not use (6 atoms): 7 s on 4 vCPUs (AMD EPYC).", "r²SCAN single point, 5 runs (6 atoms): from 4 s (256 k-points, spin-polarised) to 8 s (2,304 k-points) on 4 vCPUs (AMD EPYC), summing to 30 s.", "r²SCAN relaxation (6 atoms, 864 k-points, 7 steps): 9 s on 4 vCPUs (Intel Xeon).", "r²SCAN single point with band energies, 3 runs (6 atoms, 1,183 k-points): from 5 s (bands at 40 k-points) to 6 s (bands at 330 k-points) on 4 vCPUs (AMD EPYC), summing to 16 s.", "r²SCAN single point with band energies (6 atoms, 1,183 k-points, bands at 994 k-points): 6 s on 16 vCPUs (AMD EPYC).", "Together these used 5.7 vCPU-minutes."]}}